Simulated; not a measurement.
{"kind": "the pinning of a ferroelectric domain wall by a point defect", "material": "GaN", "phase": "wurtzite (P6₃mc), whose non-polar parent has flat hexagonal layers. That phase is assumed, and needn't be the stable one, nor switch in practice", "condition": "on its own relaxed lattice", "wall": "180° wall on (10-10), the zigzag inversion boundary IDB*", "defect": "Sc in place of Ga paired with a vacancy of N, with a charge of +1", "site": "at (0.333, 0.667, 0) and (0.333, 0.667, −0.5) of the non-polar parent's cell", "method": "Plane-wave PAW DFT at 0 K, with no applied field and no zero-point energy, in our DFT code, whose builds are named with the runs below. The main method is r²SCAN+rVV10, on whose forces the structures were relaxed. The periodic cell has 216 sites and two walls, and is 25 Å long. Its vectors are held at the clean cell's, midway through a step. The defect repeats every 9.5 Å along the wall, one to 99 Å², and every energy is for that area. A uniform background balances its charge, with no correction. Its images make a charged sheet, whose field can attract a wall that is more polarisable than a domain. One wall was put at 4 places, 2.8 Å apart. At each, the defect began on its own site, wherever the switching had carried that, and its diffusion wasn't searched. Deep in a domain the defect lies 7.3 Å or more from either wall. Each time DFT relaxed it, the learned potential PET-MAD then relaxed 11 shaken copies, and DFT tried the lowest other forms that it found, and those from the wall's other places, if any. A wall's stated distance leaves out any slide or lean of under a fifth of a step. At its lowest place, the host's moves and any empty site count from a clean cell whose wall lies only about there, which can shift them by 0.1 Å or more. A climbing elastic band joins each place to the next. It began on the clean wall's path, and on another too where PET-MAD found a lower one from other orders of the moving rows. The wall was held flat, so that all the rows of atoms in one plane reverse together, and PET-MAD proposed the band's steps. A wall that moves row by row meets lower barriers. The values in r²SCAN, PBEsol, LDA and HSE06 are single points on the main method's structures, stretched to each one's own lattice, which tend to agree better than separate relaxations would. Our DFT code's energies are on a shifted 2×2×1 k-mesh, at a cutoff of 540 eV (510 in HSE06). Its search for lower electronic states was on for each of those points. They began as closed shells, and all of the main method's were also tested with spin.", "numerical_checks": "For 55 cases in AlN, GaN and ZnO, a cell of 1.5 or 2 times the area, with longer columns, changed 54 bindings by 0.012 eV on average (7% of their mean size, and 0.15 eV at most, though some under 0.04 eV rose by half or more), and one by 0.22 eV, or 46% (GaN's N vacancy with a charge of +3, which took another form in the wider cell). But the barrier through the defect, less the clean wall's, fell in 46 of the 47 that have one, on average by about 100% of its mean size, and in nine enough to change its sign. For three defects in PbTiO₃, at 2.25 times the area, those two changes were 27% and 87%. For six at HfO₂'s Pbca wall, at twice the area, they were 7% and 104%, and for a charged vacancy the second changed sign. At another of HfO₂'s (010) walls three bindings fell by 8 to 38%, most for a charged vacancy that had held the wall partway through a step. So barriers, and such bindings, hold only for the cell that is named. Other walls of fluorites, and the niobates, hadn't been compared so. In 16 cases VASP's bindings on the same structures differed by 4% on average. Three times as many shaken copies changed none of 15 defects in AlN, HfO₂ and PbTiO₃ by over 1 meV, but shakes can miss a lower form altogether. Only fluorites can have had such starts, and the method says if they did. ", "series": ["The 180° wall on (10-10), the zigzag inversion boundary IDB*, in GaN, on its own relaxed lattice, with a defect at (0.333, 0.667, 0) and (0.333, 0.667, −0.5) of the non-polar parent's cell, in a supercell of 216 sites, changing the defect"], "lab_check": "No measured barrier or binding energy was found, nor any directly measured wall energy, so those are unchecked. The main method met five of six marks on walls' structure and gap, which were set beforehand. At GaN's (10-10) wall one domain's Ga layers lie 7.5 pm along c from the other's N layers, against a measured 8 ± 1 (7% less), and the wall expands by 4.7 pm, against 0 ± 4, which is the miss (1.7% of the planes' spacing; Labat et al., doi:10.1021/acsnano.5b03857). That plane is lower than (11-20), as is seen. The gap there is unchanged within 0.4%, where luminescence suggests a fall of 0.55% (arXiv:1607.04036). That met its mark only barely, so small changes of a gap shouldn't be trusted. In GaN with 31% Sc, the steps between facing columns are 2% larger for the metals, and 15% smaller for N, than those imaged in a film that its authors modelled at that share (arXiv:2312.08645).", "frame": "The wall lies in the xy plane, with the domain A above it and B below, and a step moves it upwards, so that B grows. From the non-polar parent, A's cations are shifted against its anions towards +x, and B's towards −x, and at a 90° wall both towards +z as well. A row is a line of atoms along x.", "meanings": "The binding energy is how far the lowest of the wall's places lies below the defect deep in the domain that it prefers. It's about zero or negative for a defect that repels the wall. The highest climb is the largest rise from any place to a later one as the wall passes, where steps beyond those calculated are taken to have the clean barrier.", "binding_energy_eV": {"r²SCAN+rVV10": 0.413, "r²SCAN": 0.404, "PBEsol": 0.395, "LDA": 0.416, "HSE06": 0.417}, "energy_deep_in_B_less_that_deep_in_A_eV": {"r²SCAN+rVV10": -0.061, "r²SCAN": -0.042, "PBEsol": -0.033, "LDA": -0.061, "HSE06": 0.007}, "clean_wall's_barrier_eV": {"r²SCAN+rVV10": 3.439, "r²SCAN": 3.418, "PBEsol": 3.305, "LDA": 3.459, "HSE06": 3.425}, "barrier_of_the_step_through_the_defect_upwards_and_downwards_eV": {"r²SCAN+rVV10": [3.46, 3.09], "r²SCAN": [3.437, 3.071], "PBEsol": [3.25, 2.901], "LDA": [3.405, 3.037], "HSE06": [3.489, 3.084]}, "highest_climb_to_pass_the_defect_upwards_and_downwards_eV": {"r²SCAN+rVV10": [3.853, 3.912], "r²SCAN": [3.827, 3.864], "PBEsol": [3.7, 3.733], "LDA": [3.875, 3.935], "HSE06": [3.859, 3.842]}, "agreement": "The methods agree on the sign of the defect's binding energy to the wall, and span 5% of the largest value. The methods agree on the sign of the barrier of the step through the defect, as the mean of its two directions, less the clean wall's, and span 42% of the largest value. The methods agree on the sign of the highest climb to pass the defect, in the harder direction, less the clean wall's barrier, and span 10% of the largest value.", "as_the_wall_passes": {"states": ["defect deep in A", "wall 3.7 Å below the pair's middle", "top of band 1", "wall 0.9 Å below the pair's middle", "top of band 2", "wall 1.8 Å above the pair's middle", "top of band 3", "wall 4.6 Å above the pair's middle", "defect deep in B"], "energies_eV": {"r²SCAN+rVV10": [0.0, -0.043, 3.38, -0.473, 2.987, -0.104, 3.38, -0.049, -0.061], "r²SCAN": [0.0, -0.045, 3.365, -0.446, 2.99, -0.081, 3.38, -0.03, -0.042], "PBEsol": [0.0, -0.04, 3.242, -0.428, 2.822, -0.08, 3.271, -0.022, -0.033], "LDA": [0.0, -0.041, 3.395, -0.477, 2.929, -0.108, 3.396, -0.049, -0.061], "HSE06": [0.0, -0.045, 3.384, -0.417, 3.072, -0.013, 3.441, 0.019, 0.007]}}, "in_r²SCAN+rVV10": {"clean_wall_energy_mJ_per_m2": 343, "single_domain": {"lattice_Å": {"a": 3.177, "c": 5.174}, "change_of_polarisation_as_the_wall_passes_by_Berry_phases_µC_per_cm2": 268.4}, "deep_in_A": {"Sc in place of Ga": {"distances_to_the_nearest_counter_ions_Å": [2.05, 2.05, 2.05, 2.07, 3.72], "Bader_charge": 1.9}, "a vacancy of N": {"distances_of_the_nearest_counter_ions_from_the_empty_site_Å": [1.98, 1.98, 2.0, 2.0, 3.21]}, "from_the_first_part_to_the_second_Å": [-3.21, 0.0, 0.0], "furthest_move_of_a_host_atom": "N, by 0.12 Å"}, "deep_in_B": {"Sc in place of Ga": {"distances_to_the_nearest_counter_ions_Å": [2.03, 2.03, 2.03, 3.25, 3.67], "Bader_charge": 1.83}, "a vacancy of N": {"distances_of_the_nearest_counter_ions_from_the_empty_site_Å": [1.88, 1.96, 1.96, 1.97, 3.27]}, "from_the_first_part_to_the_second_Å": [-1.88, 0.0, 0.0], "furthest_move_of_a_host_atom": "N, by 0.07 Å"}, "at_the_lowest_of_the_wall's_places": {"Sc in place of Ga": {"distances_to_the_nearest_counter_ions_Å": [2.03, 2.04, 2.04, 2.19, 3.67], "Bader_charge": 1.88}, "a vacancy of N": {"distances_of_the_nearest_counter_ions_from_the_empty_site_Å": [1.79, 1.88, 1.88, 2.64, 3.28]}, "from_the_first_part_to_the_second_Å": [-3.28, 0.0, -0.01], "furthest_move_of_a_host_atom": "Ga, by 0.66 Å"}}, "from_the_last_filled_level_to_the_first_empty_one_on_the_k-mesh_deep_in_A_deep_in_B_and_at_the_lowest_place_eV": {"about": "The charged sheet bends the bands across this cell, which can narrow these by 1 eV or more, and in a squat cell its images can widen them. So they're neither the crystal's gap nor a lone defect's level.", "r²SCAN+rVV10": [2.82, 2.4, 2.99], "HSE06": [3.57, 3.19, 3.75], "with_the_walls_and_no_defect": {"r²SCAN+rVV10": 3.28, "HSE06": 4.11}}, "structure_in_r²SCAN+rVV10": {"about": "The atoms within 3.9 Å of the first-named part of the defect at the lowest of the wall's places, in Å from it.", "atoms": ["Sc 0.000 0.000 0.000", "N -0.094 0.000 -2.029", "N -0.720 1.663 0.933", "N -0.720 -1.663 0.933", "N 2.193 0.000 -0.077", "Ga 1.859 0.000 -2.037", "Ga 2.502 1.677 0.928", "Ga 2.502 -1.677 0.928", "Ga -2.646 -1.550 0.845", "Ga -2.646 1.550 0.845", "Ga -0.084 -1.610 2.769", "Ga -0.084 1.610 2.769", "Ga -0.102 3.208 -0.012", "Ga -0.102 -3.208 -0.012", "Ga -0.769 1.594 -2.860", "Ga -0.769 -1.594 -2.860", "N 1.864 1.590 2.734", "N 1.864 -1.590 2.734", "N 1.878 3.195 -0.018", "N 1.878 -3.195 -0.018", "N -0.711 0.000 3.642", "N -0.143 3.173 -1.953", "N -0.143 -3.174 -1.953", "Ga -3.320 0.000 -1.795"]}, "run_times": ["r²SCAN+rVV10 relaxation of the unit cell in our DFT code, with starts or steps proposed by the learned potential PET-MAD, and its Berry phases (4 atoms): 25 s on 8 vCPUs (AMD EPYC).", "r²SCAN+rVV10 relaxations and elastic bands of a clean wall in our DFT code, with starts or steps proposed by the learned potential PET-MAD (36 atoms): 317 s on 8 vCPUs (AMD EPYC).", "r²SCAN+rVV10 single points in our DFT code, with a search for lower electronic states (36 atoms): 57 s on 8 vCPUs (AMD EPYC).", "r²SCAN+rVV10 relaxations and elastic bands of the clean wall in the defect's cell, in our DFT code, with starts or steps proposed by the learned potential PET-MAD (216 atoms): 1,372 s on 32 vCPUs (AMD EPYC).", "r²SCAN+rVV10 relaxations of the defect with the wall at one place, in our DFT code, with starts or steps proposed by the learned potential PET-MAD, 6 runs (215 atoms): 144 to 436 s each on 16 vCPUs (AMD EPYC, Intel Xeon).", "r²SCAN+rVV10 relaxations in our DFT code, where the defect's forms at the wall's places differed, from each other's: 6 s on 16 vCPUs (AMD EPYC).", "r²SCAN+rVV10 elastic bands of one step of the wall, in our DFT code, with starts or steps proposed by the learned potential PET-MAD, 3 runs (215 atoms): 1,095 to 1,447 s each on 16 vCPUs (AMD EPYC).", "r²SCAN+rVV10 single points in our DFT code, with a search for lower electronic states, 2 runs (215 to 216 atoms): 288 to 3,993 s each on 16 vCPUs (AMD EPYC).", "r²SCAN relaxation of the unit cell in our DFT code, with starts or steps proposed by the learned potential PET-MAD, and its Berry phases (4 atoms): 25 s on 8 vCPUs (AMD EPYC).", "r²SCAN single points in our DFT code, with a search for lower electronic states, 2 runs (215 to 216 atoms): 179 to 1,342 s each on 16 vCPUs (AMD EPYC).", "PBEsol relaxation of the unit cell in our DFT code, with starts or steps proposed by the learned potential PET-MAD, and its Berry phases (4 atoms): 22 s on 8 vCPUs (AMD EPYC).", "PBEsol single points in our DFT code, with a search for lower electronic states, 2 runs (215 to 216 atoms): 154 to 364 s each on 16 vCPUs (AMD EPYC).", "LDA relaxation of the unit cell in our DFT code, with starts or steps proposed by the learned potential PET-MAD, and its Berry phases (4 atoms): 28 s on 8 vCPUs (AMD EPYC).", "LDA single points in our DFT code, with a search for lower electronic states, 2 runs (215 to 216 atoms): 149 to 317 s each on 16 vCPUs (AMD EPYC).", "HSE06 relaxation of the unit cell in our DFT code, with starts or steps proposed by the learned potential PET-MAD (4 atoms): 28 s on 8 vCPUs (AMD EPYC).", "HSE06 single points in our DFT code, with a search for lower electronic states, 2 runs (215 to 216 atoms): 109 to 195 s each on one H200."]}